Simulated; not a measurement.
{"formula": "CdInBr2F", "space_group": "P2_1/m", "property": "orbital make-up of the electronic states", "method": {"name": "r²SCAN+rVV10, with Löwdin's projections of the states", "program": "our DFT code", "known_error": "In our tests on 61 crystals, our DFT code and VASP agreed within 0.05 eV on a centre and 1 point on a share nine times in ten, but another choice of orbitals often changes a share by 10 to 60% of itself, and typically moves a centre by 0.1 eV, or by 0.3 for an early metal's d and 0.7 for a metal's p."}, "notes": ["Our DFT code projects the states on free atoms' orbitals, made orthogonal by Löwdin's method, and our own script averages over energy, so counts and shares are approximate.", "A shell's centre is the mean energy of the middle 80% of its filled states, over all its element's atoms, and its marks are the means around their 10% and 90% points. Its count includes its share of the bonds, so a formally empty shell has one too.", "What a shell has below the lowest energy that is counted, as in the 2s bands of N, O and F, is left out, so its count can be short.", "In our tests against measurement (in arXiv:1505.05245 and arXiv:2007.11150), r²SCAN put the d states of Zn and Cd 1.6 to 3.2 eV too high.", "Energies are from the valence-band top, and states are counted down to −12 eV, or −17 for Cd 4d and In 5s. A shell may have gaps between its marks, so its centre is a mean and needn't be a level. Weight in a distant band can pull a mark far out, and the centre too.", "The shares of the highest filled and the lowest empty state are means over any states that are degenerate with them. Those within 0.3 eV can differ, since a flatter band nearby can outweigh that state.", "These states are calculated without spin–orbit coupling, which would split Br 4p and In 5p.", "The remaining notes are on the crystal's structure and ground state.", "The gap of a halide in r²SCAN+rVV10 is typically 25 to 35% too narrow, by our tests."], "caution": "Some of these results are doubtful; see the notes after them.", "structure": {"cell": {"a": 8.205, "b": 3.949, "c": 9.015, "beta": 110.97}, "sites": [["Cd", "2e", 0.1429, 0.25, 0.1938], ["In", "2e", 0.3949, 0.25, 0.6395], ["Br", "2e", 0.7845, 0.25, -0.0081], ["Br", "2e", 0.9172, 0.25, 0.6271], ["F", "2e", 0.4196, 0.25, 0.3789]], "relaxed_in": "r²SCAN+rVV10", "starting_structure": "a calculated one from the Alexandria database"}, "values": {"filled_shells": {"Cd 4d": {"electrons_per_atom": 10.0, "centre_eV": -8.04, "lower_mark_eV": -8.2, "upper_mark_eV": -7.6}, "In 5s": {"electrons_per_atom": 1.8, "centre_eV": -1.64, "lower_mark_eV": -5.4, "upper_mark_eV": -0.2}, "In 5p": {"electrons_per_atom": 0.6, "centre_eV": -2.82, "lower_mark_eV": -5.1, "upper_mark_eV": -0.3}, "Br 4p": {"electrons_per_atom": 5.5, "centre_eV": -2.52, "lower_mark_eV": -4.4, "upper_mark_eV": -1.3}, "F 2p": {"electrons_per_atom": 5.6, "centre_eV": -4.5, "lower_mark_eV": -5.5, "upper_mark_eV": -2.7}}, "shares_within_0.3_eV_of_the_valence_band_top_percent": {"In 5s": 60, "Br 4p": 18, "F 2p": 12, "In 5p": 8, "the rest": 1}, "shares_within_0.3_eV_of_the_conduction_band_bottom_percent": {"In 5p": 30, "Br 4p": 15, "F 2p": 4, "In 5s": 1, "the rest": 51}, "shares_of_the_highest_filled_state_percent": {"In 5s": 65, "Br 4p": 16, "F 2p": 12, "In 5p": 6, "the rest": 1}, "shares_of_the_lowest_empty_state_percent": {"In 5p": 32, "Br 4p": 12, "F 2p": 4, "In 5s": 1, "the rest": 51}}, "ground_state": {"method": "r²SCAN+rVV10", "program": "our DFT code", "energy_above_hull_meV_per_atom": 42, "magnetic_order": "none"}, "notes_on_the_results": {"notes": ["The rest of the states lies in shells that aren't named, such as most elements' outer s, or in no orbital, as between the atoms. At the conduction-band bottom it is so large that the named shells are a poor description. Most metals' empty p shells aren't projected on, so their neighbours' counts and shares take in part of that weight.", "The remaining notes are on the crystal's structure and ground state.", "The crystal's relaxation moved far from the starting structure."]}, "run_times": {"this_property": ["Our DFT code, r²SCAN+rVV10 single point with density of states (10 atoms, 84 k-points, 784-point k-mesh for the density of states): 27 s on 16 vCPUs (Intel Xeon)."]}}